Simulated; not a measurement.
{"formula": "CaMgSi2O6", "space_group": "C2/c", "property": "relaxed structure and formation energy", "method": {"name": "r²SCAN", "program": "dft", "known_error": "On oxides and halides in our tests, it missed measured formation enthalpies by 0.07 eV per atom and volumes by 1% on average. Its competing phases and elements may have used any of our builds. Put on one zero, their energies agreed within 0.13 meV per atom in nine of ten, but about one magnetic run in fifty ended in another state."}, "notes": ["The hull is built from a list of measured and predicted phases of these elements, in the same method. Most of those were relaxed by a learned potential and then loosely by DFT, which in a few left the potential's cell as it was.", "A label such as O1 counts that element's sites, in the structure's order.", "A crystal with this formula and space group has been made, but this one began from another, predicted structure, and needn't have the same arrangement of atoms.", "The formation energy is relative to fcc Ca, hcp Mg, diamond Si and O₂ molecules.", "The relaxed crystal is itself among the listed phases, one from the Materials Project.", "The gap in r²SCAN is typically 20 to 30% too narrow, by our tests."], "caution": "Some of these results are doubtful; see the notes after them.", "values": {"formation_energy_eV_per_atom": -3.114, "energy_above_hull_meV_per_atom": 80, "cohesive_energy_eV_per_atom": 6.13, "band_gap_eV": 5.37, "gap_is_direct": true, "least_direct_gap_eV": 5.37, "density_g_per_cm3": 2.88, "volume_Å3_per_atom": 12.49, "magnetic_order": "none", "dimensions_of_bonding": 3, "is_polar": false, "nearest_neighbours_Å": {"Si–O": 1.6, "Mg–O": 1.94, "Ca–O": 2.27}, "neighbours": {"Ca": "6 O (2 at 2.27, 2 at 2.29 and 2 at 2.44 Å) [CaO₆ octahedron, angles 72 to 103°]", "Mg": "4 O (2 at 1.94 and 2 at 2.00 Å) [MgO₄, with angles of 92, 97 and 160°]", "Si": "4 O at 1.60 to 1.66 Å [SiO₄ tetrahedron, angles 105 to 116°]", "O1": "1 Si at 1.60 Å, 1 Mg at 1.94 Å and 1 Ca at 2.27 Å", "O2": "1 Si at 1.63 Å, 1 Mg at 2.00 Å and 2 Ca at 2.29 and 2.44 Å", "O3": "2 Si at 1.65 and 1.66 Å (149° apart)"}, "shortest_distances_of_other_pairs_Å": {"Ca–Mg": 3.04, "Mg–Si": 3.09, "Si–Si": 3.19, "Ca–Si": 3.44, "Ca–Ca": 3.45}, "lowest_mixture_of_other_formulas": [{"formula": "Ca3Mg5Si8O24", "space_group": "P1", "share_of_atoms": 0.8, "formation_energy_eV_per_atom": -3.154, "structure_is_from": "the Materials Project"}, {"formula": "CaSiO3", "space_group": "P-1", "share_of_atoms": 0.2, "formation_energy_eV_per_atom": -3.277, "structure_is_from": "the Materials Project"}], "energy_above_that_mixture_meV_per_atom": 65}, "measured": ["Measured: density 3.25 g/cm³ (diopside, monoclinic).", "Measured: density 3.2 g/cm³ (diopside).", "Measured: density 3.277 g/cm³ (diopside, single crystal, 298 K, X-ray density).", "Measured: formation enthalpy -3206.2 kJ/mol (diopside, 298 K).", "Measured: formation enthalpy -3200.6 kJ/mol (diopside, 298 K, assessed for consistency with phase equilibria).", "Measured: formation enthalpy -3210.8 kJ/mol (diopside, 298.15 K).", "Measured: volume 10.98 Å³/atom (diffraction).", "Measured: volume 10.97 Å³/atom (diffraction)."], "structure": {"cell": {"a": 10.012, "b": 9.7, "c": 5.506, "beta": 110.85}, "sites": [["Ca", "4e", 0, 0.107, 0.25], ["Mg", "4e", 0, 0.7601, 0.25], ["Si", "8f", 0.1996, 0.417, 0.1986], ["O", "8f", 0.1142, 0.2751, 0.1115], ["O", "8f", 0.1272, 0.096, 0.6861], ["O", "8f", 0.1547, 0.4883, 0.4313]], "relaxed_in": "r²SCAN", "before_relaxation": {"source": "a calculated one from the Open Quantum Materials Database", "space_group": "C2/c", "cell": {"a": 9.716, "b": 9.463, "c": 5.187, "beta": 103.79}, "sites": [["Ca", "4e", 0, 0.1019, 0.25], ["Mg", "4e", 0, 0.735, 0.25], ["Si", "8f", 0.2013, 0.4141, 0.2523], ["O", "8f", 0.1144, 0.2809, 0.11], ["O", "8f", 0.1272, 0.1026, 0.6764], ["O", "8f", 0.1567, 0.449, 0.5408]]}}, "notes_on_the_results": {"notes": ["DFT reaches this structure both by itself and after a learned potential has taken the relaxation's first steps. No distortion of lower symmetry was looked for, except any that an order of spins or orbitals brings, so the crystal may be unstable against one.", "The crystal's relaxation moved far from the starting structure.", "Through its 6 O, Ca shares edges with 2 Ca and 3 Mg, and corners with 6 Si. Through its 4 O, Mg shares edges with 3 Ca, and corners with 4 Si. Through its 4 O, Si shares corners with 3 Ca, 2 Mg and 2 Si (Si–O–Si 149°).", "The crystal lies 80 meV per atom above another structure of this formula, a measured one (COD 1000007) in space group C2/c too but with its atoms arranged differently. That structure has a formation energy of −3.194 eV per atom and 11.0 Å³ per atom, and is listed with 20 atoms in its primitive cell. On its own mesh of k-points, that structure's gap is 5.9 eV in r²SCAN.", "No moments survive from a start with parallel spins.", "The band gap is direct, at Γ."]}, "run_times": {"relaxation_and_ground_state": ["The learned potential PET-MAD, first guess at the structure, which DFT may not use (20 atoms): 14 s on 4 vCPUs (AMD EPYC).", "r²SCAN single point, 2 runs (20 atoms, spin-polarised): 17 s (36 k-points) and 17 s (48 k-points) on 4 vCPUs (AMD EPYC).", "r²SCAN single point (20 atoms, 168 k-points): 10 s on 16 vCPUs (AMD EPYC).", "r²SCAN relaxation, 2 runs (20 atoms, 8 steps): 10 s (36 k-points) and 10 s (30 k-points) on 16 vCPUs (AMD EPYC).", "r²SCAN relaxation (20 atoms, 24 k-points, 2 steps): 10 s on 4 vCPUs (AMD EPYC).", "r²SCAN single point with band energies (20 atoms, 36 k-points, bands at 108 k-points): 13 s on 16 vCPUs (AMD EPYC).", "r²SCAN single point with band energies (20 atoms, 36 k-points, bands at 5 k-points): 11 s on 4 vCPUs (AMD EPYC).", "Together these used 16 vCPU-minutes."]}}